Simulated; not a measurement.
{"formula": "Cr4AsP3", "space_group": "Pmm2", "property": "orbital make-up of the electronic states", "method": {"name": "r²SCAN, with Löwdin's projections of the states", "program": "our DFT code", "known_error": "In our tests on 61 crystals, our DFT code and VASP agreed within 0.05 eV on a centre and 1 point on a share nine times in ten, but another choice of orbitals often changes a share by 10 to 60% of itself, and typically moves a centre by 0.1 eV, or by 0.3 for an early metal's d and 0.7 for a metal's p."}, "notes": ["Our DFT code projects the states on free atoms' orbitals, made orthogonal by Löwdin's method, and our own script averages over energy, so counts and shares are approximate.", "A shell's centre is the mean energy of the middle 80% of its filled states, over all its element's atoms, and its marks are the means around their 10% and 90% points. Its count includes its share of the bonds, so a formally empty shell has one too.", "Energies are from the Fermi level, and states are counted down to −17 eV. A shell may have gaps between its marks, so its centre is a mean and needn't be a level. Weight in a distant band can pull a mark far out, and the centre too.", "Densities of states are of both spins, and are converged to about 5%, except beside narrow peaks and in dips. Those at the Fermi level are averaged over about 0.1 eV, so beside a steep edge they take in its tail.", "The rest of the states lies in shells that aren't named, such as most elements' outer s, or in no orbital, as between the atoms. Most metals' empty p shells aren't projected on, so their neighbours' counts and shares take in part of that weight.", "The remaining notes are on the crystal's structure and ground state.", "r²SCAN puts the magnetic metals Cr, Fe and Co too low in energy beside many of their compounds, so one that has been made can seem unstable, most of all where that element is among its competing phases.", "r²SCAN can give a metal moments that are too large, or that the real one lacks, and can choose the wrong order.", "r²SCAN's large moments on Cr made several metals' volumes over 5% too large in our tests."], "values": {"filled_shells": {"Cr 3d": {"electrons_per_atom": 5.0, "centre_eV": -2.57, "lower_mark_eV": -5.6, "upper_mark_eV": -0.9}, "As 4s": {"electrons_per_atom": 1.6, "centre_eV": -11.51, "lower_mark_eV": -12.7, "upper_mark_eV": -8.8}, "As 4p": {"electrons_per_atom": 3.8, "centre_eV": -3.56, "lower_mark_eV": -5.8, "upper_mark_eV": -1.2}, "P 3p": {"electrons_per_atom": 3.8, "centre_eV": -3.82, "lower_mark_eV": -5.9, "upper_mark_eV": -1.4}}, "states_at_the_fermi_level_per_eV_per_atom": 0.36, "mean_states_per_eV_per_atom_in_ranges_from_the_fermi_level": {"−1.5 to 0 eV": 0.6, "−0.3 to 0 eV": 0.29, "0 to 0.3 eV": 0.46, "0 to 1.5 eV": 0.53}, "shares_at_the_fermi_level_percent": {"Cr 3d": 69, "P 3p": 19, "As 4p": 7, "the rest": 5}, "states_at_the_fermi_level_per_eV_per_atom_of_its_element": {"Cr 3d": 0.49, "As 4s": 0.007, "As 4p": 0.21, "P 3p": 0.18}}, "structure": {"cell": {"a": 3.556, "b": 5.769, "c": 5.86}, "sites": [["Cr", "2g", 0, 0.2592, 0], ["Cr", "2h", 0.5, 0.2614, 0.4813], ["As", "1a", 0, 0, 0.6534], ["P", "1b", 0, 0.5, 0.3388], ["P", "1c", 0.5, 0, 0.1552], ["P", "1d", 0.5, 0.5, 0.8357]], "relaxed_in": "r²SCAN", "starting_structure": "a calculated one from the Open Quantum Materials Database"}, "ground_state": {"method": "r²SCAN", "program": "our DFT code", "energy_above_hull_meV_per_atom": 17, "magnetic_order": "antiferromagnetic"}, "notes_on_the_results": {"notes": ["Within 1.5 eV of the Fermi level the density of states, per eV and atom and averaged over about 0.1 eV, is highest (1.04) at −1.40 eV. Within 1.5 eV of the Fermi level it is lowest (0.16) at +0.60 eV."]}, "run_times": {"this_property": ["Our DFT code, r²SCAN single point with density of states (16 atoms, 180 k-points, 1,188-point k-mesh for the density of states, spin-polarised): 85 s on 16 vCPUs (AMD EPYC)."]}}